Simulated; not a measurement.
{"series": "A molecule breaks one of a surface atom's bonds (the etchant: HCl; the proton's relay: none; the surface: β-Si₃N₄(0001) with 6.0 NH₂ and 6.0 NH per nm²; the site: 1; the atom's end groups at first: F; the reacting element: Sn; the kind of bond: one to the solid; the earlier steps' gas: HF)", "what_changes": "the number of earlier steps on that atom", "about": "These values are gathered from the members' own records, and the series may have further members that aren't given here. A pair of members is compared in the methods that have both. The methods disagree on it if two put it in opposite orders, each by more than any stated margin, and it's otherwise too close to tell if one is within that margin. Signs are counted likewise. A percentage is null where the mean size is within the margin. Agreement between methods doesn't show that they're right.", "quantities": [{"quantity": "the barrier from the lowest earlier minimum on the surface to the saddle, in eV"}, {"quantity": "the largest rise on the whole way from the reactants to the products, any desorption included, in eV"}, {"quantity": "the saddle's energy from the gas, in eV"}, {"quantity": "the adsorption energy, in eV"}, {"quantity": "the reaction energy, in eV", "methods_and_checks": [{"for": ["0, (*N)₂(*NH)SnF, bond to *NH (a back bond)"], "about": "Plane-wave PAW DFT on slabs in VASP 6.6.1, with no zero-point terms. A learned potential proposed the structures, r²SCAN+rVV10 converged them, and any other method is a single point on those. Where 17 saddles from the same search were set against experiments, mostly for small molecules on silicon and metals, r²SCAN+rVV10's energy from the gas was off by 0.38 eV on average (70% of their mean size), and too low in 16. Against seven measured activation energies of eliminations from silanes, halodisilanes and germanes in the gas, r²SCAN+rVV10 with zero-point terms was off by 0.18 eV on average (8%), and missed our mark on the changes between like reactions (0.28 eV off, or about 100% of their mean size). On those molecules ωB97M-V (7%) and CCSD(T) (5%) met our marks. The highest step of one atom's removal didn't predict the measured activation energies of eight whole etches of Si and SiO₂, and missed our mark. Three of those, all by halogens or their atoms, had a stage for which no path to a stable product was found, and the other five were off by 0.8 eV on average (about 80%). These checks, and any counts of repeated searches, are from calculations in our DFT code, another code. The quickest 26 of 28 steps that were searched afresh in both codes had the same sort of outcome, though in one a search found only a part of the path. Their r²SCAN+rVV10 barriers and other energies differed by a mean 0.018 eV (under 2%), and by at most 0.05 eV but for two reaction energies (0.13 and 0.28 eV), whose searches probably found different products. The other 2 weren't compared. RPBE has no dispersion term, so can put a state that dispersion binds, as it does a large adsorbed molecule, far too high. The methods' agreement is therefore also counted without it."}, {"for": ["1, (*N)₂SnF₂, bond to *N (a back bond)", "2, (*N)SnF₃, bond to *N (a back bond)"], "about": "Plane-wave PAW DFT on slabs in VASP 6.6.1, with no zero-point terms. A learned potential proposed the structures, r²SCAN+rVV10 converged them, and any other method is a single point on those. Where 17 saddles from the same search were set against experiments, mostly for small molecules on silicon and metals, r²SCAN+rVV10's energy from the gas was off by 0.38 eV on average (70% of their mean size), and too low in 16. Against seven measured activation energies of eliminations from silanes, halodisilanes and germanes in the gas, r²SCAN+rVV10 with zero-point terms was off by 0.18 eV on average (8%), and missed our mark on the changes between like reactions (0.28 eV off, or about 100% of their mean size). On those molecules ωB97M-V (7%) and CCSD(T) (5%) met our marks. The highest step of one atom's removal didn't predict the measured activation energies of eight whole etches of Si and SiO₂, and missed our mark. Three of those, all by halogens or their atoms, had a stage for which no path to a stable product was found, and the other five were off by 0.8 eV on average (about 80%). These checks, and any counts of repeated searches, are from calculations in our DFT code, another code. The quickest 26 of 28 steps that were searched afresh in both codes had the same sort of outcome, though in one a search found only a part of the path. Their r²SCAN+rVV10 barriers and other energies differed by a mean 0.018 eV (under 2%), and by at most 0.05 eV but for two reaction energies (0.13 and 0.28 eV), whose searches probably found different products. The other 2 weren't compared. RPBE has no dispersion term, so can put a state that dispersion binds, as it does a large adsorbed molecule, far too high. The methods' agreement is therefore also counted without it. A value “on a cluster” is a hybrid's on the slab, corrected to the named method on a cluster that is cut from it, and so isn't independent of that hybrid's."}], "agreement": {"margin": 0.03, "all methods but RPBE and ωB97M-V on a cluster": {"on_each_pair's_order": {"agree": 2, "disagree": 0, "too_close_to_tell": 1}}, "all methods": {"on_each_pair's_order": {"agree": 2, "disagree": 1}}, "HSE06-D3(BJ) against r²SCAN+rVV10": {"on_each_pair's_order": {"agree": 3, "disagree": 0}, "mean_difference": 0.06, "mean_absolute_difference_as_percent_of_the_mean_size": 4.7}, "rev-vdW-DF2 against r²SCAN+rVV10": {"on_each_pair's_order": {"agree": 2, "disagree": 0, "too_close_to_tell": 1}, "mean_difference": 0.02, "mean_absolute_difference_as_percent_of_the_mean_size": 12.1}, "RPBE against r²SCAN+rVV10": {"on_each_pair's_order": {"agree": 2, "disagree": 1}, "mean_difference": 0.00333, "mean_absolute_difference_as_percent_of_the_mean_size": 57.0}}}]}